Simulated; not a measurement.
{"formula": "BaFe2(PO4)2", "space_group": "P1", "property": "lattice thermal conductivity", "of": {"temperature_K": 600}, "method": {"name": "the phonons' Boltzmann equation with three-phonon, four-phonon and isotope scattering but none by spins, and wave-like tunnelling between branches, on forces from r²SCAN+U", "program": "The DFT code, phono3py 4.13 and FourPhonon 1.3, with our own scripts for the force constants", "known_error": "In our test of r²SCAN near 300 K on 7 crystals with such strongly damped phonons, it was typically a factor of 1.4 from the measured value, and mostly too low. None of those was a metal or a magnet, or held hydrogen."}, "notes": ["Those differ slightly, which adds to the error of any difference between the runs, and can by itself fail a check.", "The crystal is taken as perfectly ordered, and any mixing of its elements on one kind of site, as in a solid solution, would usually lower the conductivity, and greatly if their masses differ widely.", "The conductivity is a mean over directions, for the perfect lattice as it is at 0 K, whether or not that survives to this temperature.", "The force constants were fitted to the forces in 142 randomly displaced supercells, with Born charges found by perturbation theory with PBEsol+U, on the crystal as relaxed in that, with a U of 3.5 eV on Fe.", "The forces are those of the antiferromagnetic state that was calculated, at 0 K. Heat that the spins carry is left out, and so is their scattering of phonons. That scattering would lower the lattice's part, above all where the spins are disordered. In our test at 300 K, MnF₂, MnO and MnTe, and NiO and Fe₂O₃ with a U, came out at 0.7 to 1.4 times their measured conductivities, but Cr₂O₃ at 3.4 times.", "The strongest bonds set the cubic forces' share, which says little of a loosely held atom.", "The carriers' medians are weighted by the heat that each mode carries, and that of the free path needn't be the product of the other two. These medians follow whichever modes still carry the heat, so more scattering can raise them.", "The carriers' speed along a direction is only its part that way, and the figures that name no direction are of the mean.", "Branches are counted from the lowest at each wavevector.", "The phonons' mesh has 605 wavevectors, and a listed mode's share of the heat is that of all its equivalent wavevectors together. The modes nearest Γ also stand for the longer waves that the mesh misses, so their shares, and those of the lowest frequencies, depend on the mesh.", "Tunnelling between branches is in the conductivity, and is left out of the shares of the heat and of the medians.", "The grains' walls are taken to scatter every phonon. The values by axis within one grain have the bulk crystal's tunnelling.", "The heat capacity and the diffusivity too are the vibrations' alone.", "Wavevectors q are in the reciprocal axes of the conventional cell.", "The remaining notes are on the crystal's structure and ground state.", "In our tests on oxides, the gap in r²SCAN with a U missed measured ones by 0.5 eV on average, and was about as often too wide as too narrow.", "r²SCAN+U can choose the wrong magnetic order, or give one to a crystal that really has none.", "With a U, an order of the d orbitals can distort a crystal far more than it really does."], "caution": "Some of these results are doubtful; see the notes after them.", "values": {"conductivity_W_per_m_K": 1.8, "conductivity_by_axis_W_per_m_K": {"a": 2.0, "b": 2.1, "c": 1.2}, "principal_conductivities_W_per_m_K": [1.1, 2.0, 2.2], "isotopically_pure_conductivity_W_per_m_K": 1.8, "conductivity_in_100_nm_grains_W_per_m_K": 1.6, "conductivity_by_axis_within_one_100_nm_grain_W_per_m_K": {"a": 1.8, "b": 1.9, "c": 1.1}, "frequency_below_which_heat_is_carried_in_100_nm_grains_cm-1": {"50%": 79, "90%": 510}, "percent_of_heat_by_the_lowest_three_branches_in_100_nm_grains": 53, "lattice_thermal_diffusivity_mm2_per_s": 0.6, "isochoric_heat_capacity_MJ_per_m3_K": 2.94, "heat_carriers": {"median_free_path_nm": 4.9, "median_speed_km_per_s": 2.6, "median_lifetime_ps": 2.0, "percent_of_heat_capacity_that_carries_half_the_heat": 1.4}, "heat_carriers_along_the_best_direction": {"median_speed_km_per_s": 2.1, "median_lifetime_ps": 1.9, "percent_of_heat_capacity_that_carries_half_the_heat": 0.91}, "heat_carriers_along_the_worst_direction": {"median_speed_km_per_s": 1.8, "median_lifetime_ps": 3.2, "percent_of_heat_capacity_that_carries_half_the_heat": 0.3}, "frequency_below_which_heat_is_carried_cm-1": {"50%": 67, "90%": 346}, "percent_of_heat_by_frequency_cm-1": {"0 to 100": 62, "100 to 200": 19, "200 to 300": 6, "300 to 400": 3, "400 to 500": 0, "500 to 600": 2, "600 to 700": 0, "700 to 800": 0, "800 to 900": 0, "900 to 1000": 3, "over 1000": 4}, "percent_of_heat_by_branch": {"1": 19, "2": 18, "3": 22, "4": 3, "5": 5, "6": 8, "7 to 39": 26}, "modes_that_carry_the_most_heat": [{"branch": 3, "at": "q = (0, 1/11, 0)", "equivalent_wavevectors": 2, "frequency_cm-1": 45, "speed_km_per_s": 5.8, "lifetime_ps": 8.9, "percent_of_heat": 3.2}, {"branch": 3, "at": "q = (1/11, 0, 0)", "equivalent_wavevectors": 2, "frequency_cm-1": 44, "speed_km_per_s": 5.7, "lifetime_ps": 7.9, "percent_of_heat": 2.8}, {"branch": 3, "at": "q = (0, 0, 1/5)", "equivalent_wavevectors": 2, "frequency_cm-1": 34, "speed_km_per_s": 3.9, "lifetime_ps": 11, "percent_of_heat": 2.3}, {"branch": 3, "at": "q = (1/11, 1/11, 0)", "equivalent_wavevectors": 2, "frequency_cm-1": 45, "speed_km_per_s": 5.6, "lifetime_ps": 5.7, "percent_of_heat": 1.9}, {"branch": 2, "at": "q = (1/11, 1/11, 0)", "equivalent_wavevectors": 2, "frequency_cm-1": 24, "speed_km_per_s": 3.0, "lifetime_ps": 18, "percent_of_heat": 1.7}, {"branch": 3, "at": "q = (1/11, 1/11, 1/5)", "equivalent_wavevectors": 2, "frequency_cm-1": 50, "speed_km_per_s": 5.1, "lifetime_ps": 5.2, "percent_of_heat": 1.7}, {"branch": 1, "at": "q = (1/11, 1/11, 0)", "equivalent_wavevectors": 2, "frequency_cm-1": 19, "speed_km_per_s": 2.8, "lifetime_ps": 15, "percent_of_heat": 1.3}, {"branch": 2, "at": "q = (0, 1/11, 0)", "equivalent_wavevectors": 2, "frequency_cm-1": 26, "speed_km_per_s": 3.4, "lifetime_ps": 9.9, "percent_of_heat": 1.3}], "heat_capacity_weighted_anharmonic_linewidth_percent_of_frequency": 5.0, "cubic_forces_at_classical_thermal_displacements_percent_of_harmonic": 20, "four_phonon_percent_of_heat_carrying_phonons_scattering": 15, "tunnelling_percent_of_conductivity": 26}, "structure": {"cell": {"a": 4.882, "b": 4.887, "c": 8.27, "alpha": 73.25, "beta": 73.7, "gamma": 60.16}, "sites": [["Ba", "1a", 0, 0, 0], ["Fe", "1a", 0.1728, 0.1665, 0.4898], ["Fe", "1a", 0.8265, 0.8405, 0.5106], ["P", "1a", 0.4232, 0.4301, 0.7279], ["P", "1a", 0.5822, 0.5792, 0.2728], ["O", "1a", 0.1552, 0.4438, 0.6528], ["O", "1a", 0.2579, 0.853, 0.3394], ["O", "1a", 0.3497, 0.3614, 0.9215], ["O", "1a", 0.4347, 0.7567, 0.6679], ["O", "1a", 0.5769, 0.2495, 0.3419], ["O", "1a", 0.6369, 0.6411, 0.0791], ["O", "1a", 0.7536, 0.1609, 0.665], ["O", "1a", 0.8579, 0.5733, 0.3352]], "relaxed_in": "r²SCAN+U (U = 2.5 eV on Fe)", "starting_structure": "a calculated one from the Materials Project"}, "ground_state": {"method": "r²SCAN+U", "program": "dft", "energy_above_hull_meV_per_atom": 0, "magnetic_order": "antiferromagnetic"}, "notes_on_the_results": {"notes": ["The direction of the lowest principal value lies 4° from the normal to a and b.", "The conductivity would be 20% higher without four-phonon scattering, and unchanged in the relaxation-time approximation.", "Our own correction for the longest sound waves, which phono3py's mesh samples poorly, gives 10% of the conductivity.", "Tunnelling isn't calculated again for the mean values without four-phonon scattering, with one isotope of each element and in grains, but is held at 0.45 W/(m K).", "By the fitted force constants, the lowest optical mode at Γ is 83 cm⁻¹, moving the atoms mostly along a, with 65% of its kinetic energy on Ba, 17% on Fe and 14% on O; and the lowest mode of the waves that double the cell, at q = (0, 0, 1/2), is 53 cm⁻¹, moving the atoms mostly along b, with 73% of its kinetic energy on Ba and 15% on O.", "At 600 K its phonons are strongly damped. Heat then also shifts their frequencies, which is left out, and can change the value by a third or more.", "A separate calculation of its harmonic spectrum, by frozen waves, found no imaginary mode at its own wavevectors.", "The remaining notes are on the crystal's structure and ground state.", "The crystal's relaxation began in space group R-3 with 13 atoms in the primitive cell, and didn't keep that symmetry."]}, "run_times": {"this_property": ["Drawing of randomly displaced supercells: 4 s on 4 vCPUs (AMD EPYC).", "r²SCAN+U single point, 144 runs (spin-polarised): from 31 s (78 atoms, 4 k-points) to 9.9 min (130 atoms, 6 k-points) on 16 vCPUs (AMD EPYC), summing to 4.6 h.", "r²SCAN+U single point, with its SCF unconverged, 2 runs (4 k-points, spin-polarised): 8.9 min (104 atoms) and 16 min (130 atoms) on 16 vCPUs (AMD EPYC).", "r²SCAN+U single point, 2 runs (4 k-points, spin-polarised): 38 min (130 atoms) and 41 min (104 atoms) on 32 vCPUs.", "PBEsol+U single point, 2 runs (26 atoms, 36 k-points, spin-polarised): 12 to 18 s each on 16 vCPUs (AMD EPYC).", "PBEsol+U search for the lowest filling of the orbitals (26 atoms, 12 k-points, spin-polarised, light settings): 24 s on 4 vCPUs (AMD EPYC).", "PBEsol+U relaxation, 2 runs (26 atoms, spin-polarised): 39 s (36 k-points, 8 steps) and 58 s (128 k-points, 2 steps) on 16 vCPUs (AMD EPYC).", "PBEsol+U single point with band energies, 2 runs (26 atoms, 128 k-points, spin-polarised): 51 s (bands at 32 k-points) and 92 s (bands at 136 k-points) on 16 vCPUs (AMD EPYC).", "PBEsol+U DFPT permittivity and Born charges with their ground state (26 atoms, 54 k-points, 96-point k-mesh for the field's response in a reduced basis, spin-polarised): 6.2 min on 16 vCPUs (AMD EPYC).", "phono3py and FourPhonon, phonon Boltzmann transport with three-phonon scattering and randomly sampled four-phonon processes, after a fit of force constants to given forces (13 atoms, 605 three-phonon q-points): 24 min on 16 vCPUs (AMD EPYC).", "Together these used 132 vCPU-hours."]}}